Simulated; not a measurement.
{"formula": "Rb2Al2Si3O10", "space_group": "Fdd2", "property": "elastic stiffness", "method": {"name": "r²SCAN, from the stresses under strains of about 1% with the atoms relaxed, at 0 K", "program": "dft", "known_error": "In our tests of r²SCAN on semiconductors and insulators without moments, the bulk modulus was typically 6% from the measured one (167 crystals), and the shear modulus 4%, mostly too high (57)."}, "notes": ["The constants are the independent ones, in Voigt's notation, with x along a and y in the plane of a and b.", "The first three moduli are a polycrystal's, as Hill's means of Reuss's and Voigt's bounds, and they give the sound speeds and the Debye temperature. The hydrostatic bulk modulus is a single crystal's, in the limit of zero pressure. The minimum conductivity is Cahill's estimate of what vibrations alone would carry in the same solid fully disordered, at high temperature, and isn't the crystal's.", "An elastically stable crystal can still have unstable vibrations.", "The remaining notes are on the crystal's structure and ground state.", "The gap in r²SCAN is typically 20 to 30% too narrow, by our tests."], "structure": {"cell": {"a": 17.266, "b": 18.605, "c": 6.522}, "sites": [["Rb", "16b", 0.0464, 0.187, 0], ["Al", "16b", 0.04, 0.0933, 0.4887], ["Si", "8a", 0, 0, 0.8714], ["Si", "16b", 0.1022, 0.4668, 0.7471], ["O", "16b", 0.0452, 0.0595, 0.7384], ["O", "16b", 0.0548, 0.4175, 0.9058], ["O", "16b", 0.0599, 0.1861, 0.4813], ["O", "16b", 0.0633, 0.459, 0.5171], ["O", "16b", 0.1033, 0.0501, 0.317]], "relaxed_in": "r²SCAN", "starting_structure": "a calculated one from the Materials Project"}, "values": {"bulk_modulus_GPa": 30.3, "shear_modulus_GPa": 23.1, "young_modulus_GPa": 55.3, "poisson_ratio": 0.2, "elastically_stable": true, "elastic_constants_GPa": {"C11": 45.3, "C12": 25.5, "C13": 10.2, "C22": 55.6, "C23": 8.3, "C33": 86.6, "C44": 20.4, "C55": 18.2, "C66": 40.2}, "density_g_per_cm3": 2.97, "hydrostatic_bulk_modulus_GPa": 30.0, "bulk_modulus_bounds_GPa": [30.0, 30.6], "shear_modulus_bounds_GPa": [20.9, 25.3], "universal_anisotropy_index": 1.1, "bulk_over_shear_modulus": 1.31, "young_moduli_along_x_y_z_GPa": [33.1, 41.2, 84.1], "linear_compressibilities_along_x_y_z_per_TPa": [14.4, 10.0, 8.89], "longitudinal_sound_speed_km_per_s": 4.53, "transverse_sound_speed_km_per_s": 2.79, "mean_sound_speed_km_per_s": 3.08, "debye_temperature_K": 368, "minimum_lattice_thermal_conductivity_W_per_m_K": 0.91}, "ground_state": {"method": "r²SCAN", "program": "dft", "energy_above_hull_meV_per_atom": 14, "magnetic_order": "none"}, "run_times": {"this_property": ["r²SCAN relaxation in a fixed cell for the elastic constants, 7 runs (34 atoms, 45 k-points): from 15 s (2 steps) to 56 s (6 steps) on 16 vCPUs (AMD EPYC), summing to 4.5 min."]}}